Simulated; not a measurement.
{"formula": "Mn2RuRh", "space_group": "P4/mmm", "property": "magnetic moments under pressure", "method": {"name": "r²SCAN, from cells of slightly less and more volume with the shape and atoms relaxed, at 0 K", "program": "dft", "known_error": "In our tests of r²SCAN on three strongly magnetic metals, the net moment's fall with pressure was within 12% of the measured one in two of them, but three times too small in YFe₂, and in 29 crystals whose d ln m/d ln V was 1 or more, another meta-GGA found no magnetic order in half, and typically differed by a factor of two in the rest."}, "notes": ["r²SCAN can give V, Cr or Mn moments that are too large, or that the real metal lacks, and may then make it far too soft. In one test, on ten metals in which a third or more of the atoms were of those elements and had at least 1 μB, three bulk moduli were 24 to 43% below the measured ones, and the rest within 18%.", "The remaining notes are on the crystal's structure and ground state.", "r²SCAN can give a metal moments that are too large, or that the real one lacks, and can choose the wrong order.", "r²SCAN's large moments on Mn made several metals' volumes over 5% too large in our tests."], "values": {"log_moment_slope_with_log_volume": 0.72, "hydrostatic_bulk_modulus_GPa": 195}, "structure": {"cell": {"a": 3.013, "c": 6.009}, "sites": [["Mn", "2g", 0, 0, 0.2495], ["Ru", "1c", 0.5, 0.5, 0], ["Rh", "1d", 0.5, 0.5, 0.5]], "relaxed_in": "r²SCAN", "starting_structure": "a calculated one from the Alexandria database"}, "ground_state": {"method": "r²SCAN", "program": "dft", "energy_above_hull_meV_per_atom": 27, "magnetic_order": "ferromagnetic"}, "notes_on_the_results": {"notes": ["With 2% less and more volume (steps of 0.02 in ln V), and the shape and atoms relaxed, in the same magnetic order, the pressure changes by +4.11 and −3.69 GPa, which is a bulk modulus of 195 GPa. Each 1% of volume changes a by 0.33% and c by 0.35%.", "The integral of the spin density's size, which is 2.14 μB per atom, changes by −1.41% when squeezed and by +1.45% when stretched, so d ln m/d ln V is 0.72. The net moment changes by −0.014 and +0.018 μB per formula unit."]}, "run_times": {"this_property": ["r²SCAN relaxation in a fixed cell, 5 runs (4 atoms, 3,872 k-points, spin-polarised): from 18 s (1 step) to 26 s (3 steps) on 16 vCPUs (Intel Xeon), summing to 1.8 min."]}}